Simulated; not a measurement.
{"property": "capture of carriers at a defect's level", "host": "4H-SiC", "formula": "SiC", "space_group": "P6_3mc", "defect": "P on a site of Si next to an interstitial C", "symbol": "P_Si–C_i", "level": "(+1/0)", "lies_on": "the hexagonal site of Si", "method": "Every value is calculated by DFT, and not measured, in our plane-wave PAW DFT code. Each is under its method's name: the screened hybrid HSE06; DD-r²SCAN, which is r²SCAN with a share of 1/ε∞ = 0.151 of unscreened exact exchange; the middle-range hybrid HISS; or plain r²SCAN, whose gap is too narrow. The cell has 160 sites, on r²SCAN's lattice, with a shifted 2×2×2 k-mesh and smooth cutoffs centred on 390 eV (HSE06, DD-r²SCAN, HISS and r²SCAN). Each charge's start came from a search of many sites, shapes and spins in r²SCAN and HSE06, on an earlier build. HSE06 relaxed those starts. To find two states that a downhill path joins, one charge's structure is then given the other charge and relaxed. Each method relaxed both states at those spins, and followed each along the line through the minima, with closed shells kept unpolarised. Lower electronic states were searched for at both minima's structures, and not at the other points. The points take a looser SCF tolerance than the default, which moved a test's energy by under 0.2 meV. Where the carrier leaves its orbital on the defect, the difference of the two curves is extended as a straight line. Levels have Kumagai and Oba's correction (Phys. Rev. B 89, 195205), and count from that method's own band edges. The ions beyond the cell are added, as a second vibration that a point charge displaces, to the relaxation energies, Huang–Rhys factors, light, barriers and cross-sections. Cross-sections follow Alkauskas, Yan and Van de Walle (Phys. Rev. B 90, 075202), on each method's anharmonic curves. All take HSE06's electron–phonon coupling with the bands within 26 meV of the edge, uncorrected for the cell's charge, and a point charge's Sommerfeld factor at HSE06's harmonic mean mass. That analysis is by our own code. There is no spin–orbit coupling, dispersion term, vibrational entropy or narrowing of the gap by vibrations.", "lab_check": {"result": "This kind missed most of the marks that were set before it was compared with measurements. Only its levels passed. The figures are HSE06's, mostly for Si, Ge and GaN, and no gate oxide or silicon nitride was checked.", "levels": "Passed in HSE06 and DD-r²SCAN, and missed in the other two. 55 of 57 were found, and missed by 0.13 eV on average (10% of the gap), and by up to 0.67. DD-r²SCAN's missed by 0.13, HISS's by 0.18 and r²SCAN's by 0.28. Differences within a host missed by 0.14 eV, which is 90% of their mean size, though those over 0.2 eV had the right sign in 93% of pairs. The only three in oxides (Ga₂O₃ and ZnO) were all about 0.4 eV too shallow (34 to 71% of their depth). HSE06's gaps of GaN and AlN are 8% too narrow, and the other hybrids' 5 to 16% too wide. Oxides' gaps may be further off.", "relaxation_energies": "Missed. 20 were too large by 0.17 eV on average (53% of the measured mean), as an offset and not a factor, and the other hybrids' were larger still. In GaN about 0.07 eV of that comes from how the measured ones are defined. Changes within a host were good to 28%, and those over 0.1 eV had the right sign in 96% of pairs. Ten phonon energies were 37% too low, largely as they leave out the ions beyond the cell.", "light": "Missed. All 16 energies were too low, by 0.45 eV on average (17%; DD-r²SCAN's missed by 12% and HISS's by 11%) and by up to 1.3 in ZnO, though changes over 0.2 eV within a host all had the right sign. Ten widths in GaN were within 11% on average, but their order was unreliable.", "cross_sections": "Missed badly. 30 of 44 got a value. The 16 that release under three times their relaxation energy were off by a median factor of 10, and by up to 10⁵. The other 14 were off by a median factor of about 6,000, and by up to 10¹⁰ or more, nearly all too low, as were all 7 at attractive centres.", "barriers": "Missed. The cross-sections' own had a value for only 11, which missed by 0.02 eV on average, or as much as their size. Of the 16 classical barriers on the curves, 8 were under 0.1 eV, and the rest were 0.12 to 2.3 eV. So a high barrier or a small cross-section here doesn't show that the real capture is slow."}, "known_error": "A random sample, of 69 levels of 25 defects, was repeated in HSE06 in a cell about twice as large, at one k-point. In gaps over 2 eV the levels moved by 0.3% of the gap on average, the relaxation energies by 1.5% of their mean and the barriers by 5% of theirs. In narrower gaps those were 1.3%, 7% and 27%, the last mostly in a few cases. Cross-sections typically moved under twofold, but at worst by over 10⁵ (in Ge). By the later, fuller set of those repeats, about one in nine distances between the minima, and one in seven Huang–Rhys factors, moved by 10% or more. Searching 26 crossings in all coordinates changed their barriers by about 20% of their mean, and lowered 5 by over 0.1 eV. In a small cell, VASP's HSE06 repeated 172 sums of the two relaxation energies to 0.3% of their mean in the wider gaps, and to 0.5% in the narrower. In one more it ended in another electronic state, and was 55% higher. A barrier that rests on an extended curve is rough. Searching 61 defects again, with three times the random moves, found a lower state at 7 of their 183 stable charges (4%).", "definitions": "Q is the mass-weighted distance along the straight line from the higher charge's minimum (x = 0) to the lower's (x = 1). A charge's relaxation energy is its energy at the other's structure above its own minimum. Its phonon energy is from the cell's curvature along Q about that minimum, and its Huang–Rhys factor counts the phonons in its relaxation. A barrier on the curves is the least classical energy at which the two states meet, with the carrier at its band's edge. Tunnelling or a crossing off the line can make a real activation energy far lower, and a repulsive centre's field adds to it. Marcus's is (released − λ)²/4λ, for the mean relaxation energy λ, where the two are within twofold. A capture is inverted if it releases more than the final charge's relaxation energy. Light's energies are vertical ones, between the level and that band's edge. They're given where they lie in the gap and both charges keep the carrier on the defect, and don't show that it glows. A width is at half height, for a Gaussian. It takes one vibration along the line for all those in the cell, and so is narrower than they would give wherever soft and stiff ones both take part. A cross-section is for direct capture by many phonons alone, into one final structure, and is the coefficient over √(3kT/m), with the density-of-states mass. It leaves out capture through excited or hydrogen-like states, other vibrations, Auger capture and light, so a real one can be far larger. The carrier is taken to be in its band, though many oxides trap holes by themselves. A host's atom between the sites, with an empty site beside it, has sometimes just swung aside by about 1 Å, with its bonds whole. A small v is a vacancy.", "notes_with_values_in_HSE06_unless_they_name_another_method": ["Some of these results are doubtful; see the notes after them."], "band_gap_eV": {"HSE06": 3.14, "DD-r²SCAN": 3.5, "HISS": 3.68, "r²SCAN": 2.61}, "level_above_valence_band_eV": {"HSE06": 1.42, "DD-r²SCAN": 1.68, "HISS": 1.85, "r²SCAN": 1.12}, "distance_between_the_minima_u½Å": {"HSE06": 4.21, "DD-r²SCAN": 4.28, "HISS": 4.36, "r²SCAN": 4.2}, "longest_move_of_an_atom_Å": {"HSE06": 0.62, "DD-r²SCAN": 0.63, "HISS": 0.64, "r²SCAN": 0.62}, "part_of_each_relaxation_energy_from_ions_beyond_the_cell_eV": 0.09, "states": [{"charge": 1, "net_spin_μB": 2, "structure_in_HSE06": "One P lies on a 4-fold site of Si, with 4 C at 1.70 to 1.82 Å. One C lies 0.70 Å from a 4-fold site of C, with 1 C at 1.37 Å, 1 P at 1.70 Å and 1 Si at 1.83 Å. Those two atoms are 1.70 Å apart. Of the host's other atoms, these have drawn apart: Si–C from 1.89 to 2.50 Å.", "relaxation_energy_eV": {"HSE06": 1.09, "DD-r²SCAN": 1.2, "HISS": 1.36, "r²SCAN": 1.05}, "phonon_energy_meV": {"HSE06": 43, "DD-r²SCAN": 45, "HISS": 47, "r²SCAN": 44}, "Huang_Rhys_factor": {"HSE06": 24.0, "DD-r²SCAN": 25.0, "HISS": 28.0, "r²SCAN": 23.0}}, {"charge": 0, "net_spin_μB": 1, "structure_in_HSE06": "One C lies between the sites, with 1 C at 1.40 Å, 1 P at 1.66 Å and 3 Si at 1.99 to 2.24 Å. One P lies 0.42 Å from a 4-fold site of Si, with 4 C at 1.66 to 1.82 Å. Those two atoms are 1.66 Å apart.", "relaxation_energy_eV": {"HSE06": 1.16, "DD-r²SCAN": 1.15, "HISS": 1.18, "r²SCAN": 1.08}, "phonon_energy_meV": {"HSE06": 58, "DD-r²SCAN": 58, "HISS": 60, "r²SCAN": 57}, "Huang_Rhys_factor": {"HSE06": 19.0, "DD-r²SCAN": 19.0, "HISS": 19.0, "r²SCAN": 18.0}}], "electron_capture": {"reaction": "P_Si–C_i(+1) + e⁻ → P_Si–C_i(0)", "centre": "attractive", "energy_released_eV": {"HSE06": 1.72, "DD-r²SCAN": 1.83, "HISS": 1.83, "r²SCAN": 1.48}, "barrier_on_the_curves_eV": {"HSE06": "not found, as the level stops moving", "DD-r²SCAN": "not found, as the level stops moving", "HISS": "not found, as the level stops moving", "r²SCAN": "not found, as the level stops moving"}, "Marcus's_barrier_eV": {"HSE06": 0.08, "DD-r²SCAN": 0.09, "HISS": 0.06, "r²SCAN": 0.04}, "emitted_light_eV": {"HSE06": 0.56, "DD-r²SCAN": 0.67, "HISS": 0.65, "r²SCAN": 0.41}, "absorbed_light_that_frees_the_carrier_eV": {"HSE06": 2.81, "DD-r²SCAN": 3.03, "HISS": 3.19, "r²SCAN": 2.53}, "no_cross_section": "The curves give none."}, "hole_capture": {"reaction": "P_Si–C_i(0) + h⁺ → P_Si–C_i(+1)", "centre": "neutral", "energy_released_eV": {"HSE06": 1.42, "DD-r²SCAN": 1.68, "HISS": 1.85, "r²SCAN": 1.12}, "barrier_rests_on_an_extended_curve_in": "HSE06, DD-r²SCAN, HISS and r²SCAN", "barrier_on_the_curves_eV": {"DD-r²SCAN": "0.1 to 0.3, by where the extension begins", "HISS": "0.1 to 0.3, by where the extension begins", "r²SCAN": 0.01}, "Marcus's_barrier_eV": {"HSE06": 0.02, "DD-r²SCAN": 0.05, "HISS": 0.07, "r²SCAN": 0.0}, "emitted_light_eV": {"HSE06": 0.33, "DD-r²SCAN": 0.47, "HISS": 0.49, "r²SCAN": 0.07}, "its_width_at_0_K_eV": {"DD-r²SCAN": 0.35, "HISS": 0.37}, "absorbed_light_that_frees_the_carrier_eV": {"HSE06": 2.58, "DD-r²SCAN": 2.83, "HISS": 3.03, "r²SCAN": 2.2}, "direct_multiphonon_cross_section_at_300_K_cm²": {"HSE06": 7.1e-16, "r²SCAN": 4.2e-15}, "in_HSE06": {"coupling_eV_per_u½Å": 0.0081, "coupling_taken_at": "P_Si–C_i(+1)", "Sommerfeld_factor_at_300_K": 1.0, "coefficient_at_300_K_cm³_per_s": 6.5e-09, "cross_section_cm²": {"150 K": 9.1e-16, "450 K": 6.7e-16}, "its_activation_energy_near_300_K_eV": -0.01}}, "agreement_between_methods": {"the_level_lies": {"in the gap's lower half": "HSE06, DD-r²SCAN and r²SCAN", "in the gap's upper half": "HISS"}, "the_electron's_capture_is": {"inverted": "HSE06, DD-r²SCAN, HISS and r²SCAN"}, "the_hole's_capture_is": {"inverted": "HSE06, DD-r²SCAN, HISS and r²SCAN"}, "range_of_λ_among_the_hybrids_as_percent_of_its_mean": 12}, "atoms_in_HSE06": {"orbital_that_takes_the_carrier": "By Löwdin's projections at x = 0.5 and one k-point, which can make like atoms differ, it has 34% on C1 (mostly p) and 18% on C2 (mostly p), and 4% on the half of the atoms that is furthest from the defect.", "bonds_and_near_distances_that_change_most_Å_from_+1_to_0": ["Si3–C1 2.722 → 1.990", "Si1–C2 2.502 → 1.882", "Si1–C1 1.828 → 2.208", "Si2–C1 2.586 → 2.241", "C6–Si3 1.906 → 2.115", "Si2–C2 1.796 → 1.875"], "columns": "atom | place at x = 0, in Å from the defect's middle | move to x = 1, in Å | moments at x = 0 and 1, in μB | Bader charges likewise", "nearest_atoms": ["C1 | -0.16 0.82 -0.17 | 0.41 -0.14 0.44 | 0.51 0.34 | -1.53 -1.53", "P1 | 0.16 -0.82 0.17 | 0.08 -0.16 0.05 | 0.12 0.08 | 2.68 2.64", "C2 | 0.69 1.50 -0.99 | -0.42 0.11 0.21 | 0.57 0.12 | -1.43 -2.00", "C3 | -1.29 -1.57 -0.55 | 0.03 -0.01 -0.01 | 0.03 0.03 | -2.63 -2.65", "C4 | 0.24 -0.70 1.97 | 0.01 -0.19 0.07 | 0.04 0.01 | -2.62 -2.56", "C5 | 1.71 -1.45 -0.56 | 0.05 -0.10 -0.01 | 0.00 0.03 | -2.57 -2.65", "Si1 | -1.47 2.06 0.15 | 0.14 0.15 -0.13 | 0.08 0.06 | 2.89 2.87", "Si2 | 2.01 2.22 0.01 | -0.15 0.01 0.01 | 0.10 0.05 | 2.89 2.87", "Si3 | 0.24 1.17 2.50 | 0.02 -0.08 -0.28 | 0.03 0.02 | 2.82 2.82", "C6 | 0.26 1.17 4.41 | 0.00 -0.01 -0.07 | 0.00 0.00 | -2.83 -2.77"]}, "curves_in_HSE06": {"columns": "x | Q in u½Å | the cell's energy in eV above its own minimum, of P_Si–C_i(+1) | of P_Si–C_i(0). Brackets mark a point that the curve leaves out, as one charge's electrons are changing their state there or before it, and a dash one that wasn't obtained.", "points": ["-0.67 | -2.83 | 2.585 | 3.409", "-0.50 | -2.11 | 1.402 | 2.355", "-0.34 | -1.44 | 0.616 | 1.666", "-0.22 | -0.92 | 0.236 | 1.330", "0.00 | 0.00 | 0.000 | 1.075", "0.17 | 0.70 | 0.093 | 1.034", "0.33 | 1.40 | 0.281 | 0.962", "0.50 | 2.10 | 0.453 | 0.777", "0.67 | 2.80 | 0.577 | 0.475", "0.83 | 3.51 | 0.718 | 0.155", "1.00 | 4.21 | 0.997 | 0.000", "1.17 | 4.92 | (1.537) | 0.242", "1.26 | 5.30 | (1.985) | 0.626", "1.37 | 5.77 | (2.807) | 1.431", "1.48 | 6.23 | – | 2.634"]}, "host_crystal": {"primitive_cell_Å": ["3.0779 0.0000 0.0000", "-1.5390 2.6655 0.0000", "0.0000 0.0000 10.0772"], "supercell_matrix": [[0, 4, 0], [2, -1, -1], [-5, -2, 0]], "nearest_image_Å": 12.3, "means_over_directions_in_r²SCAN": {"optical_permittivity": 6.64, "static_permittivity": 10.0, "mean_longitudinal_optical_phonon_meV": 121}, "masses_of_one_band_and_valley_in_HSE06": {"electron": {"density_of_states": 0.35, "harmonic_mean": 0.34}, "hole": {"density_of_states": 1.6, "harmonic_mean": 0.68}}}, "notes_on_the_results": {"notes_with_values_in_HSE06_unless_they_name_another_method": ["This P_Si–C_i(+1) lies 0.15 eV above the lowest that was found at that charge, and so is metastable. The level between the two charges' lowest states is at 1.57 eV from the valence band's edge.", "In HSE06, DD-r²SCAN, HISS and r²SCAN the level stops moving along the line before it reaches the conduction band. An excited state, which an extended curve may follow, or other motions could still take it there, so this doesn't show that electrons are captured slowly.", "In HSE06, DD-r²SCAN, HISS and r²SCAN an atom moves by over 0.6 Å, so one straight vibration describes the change only roughly."]}, "run_times": ["HSE06 relaxation and search for lower electronic states in our DFT code, 4 runs (161 atoms): 22 to 32 s each on one H100.", "HSE06 in our DFT code: both charges' relaxations, the points of both curves, and the searches for lower electronic states (161 atoms): 233 s on one H100.", "HSE06 relaxation of the perfect supercell, and band edges in the primitive cell, in our DFT code (160 atoms): 12 s on one H200.", "HSE06 electron–phonon couplings with the band edges in our DFT code (161 atoms): 110 s on one H100.", "DD-r²SCAN in our DFT code: both charges' relaxations, the points of both curves, and the searches for lower electronic states (161 atoms): 294 s on one H100.", "DD-r²SCAN relaxation of the perfect supercell, and band edges in the primitive cell, in our DFT code (160 atoms): 15 s on one H100.", "HISS in our DFT code: both charges' relaxations, the points of both curves, and the searches for lower electronic states (161 atoms): 337 s on one H100.", "HISS relaxation of the perfect supercell, and band edges in the primitive cell, in our DFT code (160 atoms): 33 s on one H200.", "r²SCAN in our DFT code: both charges' relaxations, the points of both curves, and the searches for lower electronic states (161 atoms): 1,619 s on 32 vCPUs (AMD EPYC 9755).", "r²SCAN relaxation of the perfect supercell, and band edges in the primitive cell, in our DFT code (160 atoms): 17 s on 32 vCPUs (AMD EPYC)."]}